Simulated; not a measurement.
{"formula": "KNaReH9", "space_group": "Pnma", "property": "dielectric response", "method": {"name": "r²SCAN perturbation theory, at 0 K", "program": "dft", "known_error": "In our tests against measurements, in r²SCAN, electronic permittivities under 5, in transition metals' compounds, were typically 10% off (4 crystals), and static ones under 20 were 4% off (85, mostly measured at room temperature)."}, "notes": ["The indices and the reflectance, at normal incidence, hold well below the gap and above the vibrations, and the polarisability is by Clausius and Mossotti's relation. A single permittivity is a mean over directions, and the single index and the reflectance follow from the mean electronic permittivity. The principal indices are listed lowest first, and the birefringence is their spread.", "Tensors have x along a and y in the plane of a and b, and a Born tensor is that of the atom at its site's listed position, with a row for each direction of the field. An element's sites are numbered in the structure's order.", "The listed frequencies are harmonic, at Γ and transverse, with each degenerate set given once. Stability away from Γ wasn't calculated.", "The values leave out spin–orbit coupling.", "The remaining notes are on the crystal's structure and ground state.", "The gap in r²SCAN is typically 20 to 30% too narrow, by our tests.", "With spin–orbit coupling a gap in r²SCAN is usually too narrow, so it needn't be nearer the real one than the gap without."], "values": {"static_permittivity": 6.89, "electronic_permittivity": 2.87, "ionic_permittivity": 4.02, "refractive_index": 1.7, "principal_refractive_indices": [1.692, 1.693, 1.7], "birefringence": 0.009, "reflectance_below_the_gap": 0.067, "electronic_polarisability_Å3_per_formula_unit": 11.4, "static_permittivity_tensor": [[6.9, 0, 0], [0, 6.92, 0], [0, 0, 6.86]], "electronic_permittivity_tensor": [[2.89, 0, 0], [0, 2.87, 0], [0, 0, 2.86]], "born_charges_e": [{"site": "K", "mean": 1.19, "tensor": [[1.23, 0, 0.03], [0, 1.23, 0], [0.03, 0, 1.11]]}, {"site": "Na", "mean": 1.08, "tensor": [[1.04, 0, -0.02], [0, 1.04, 0], [-0.04, 0, 1.17]]}, {"site": "Re", "mean": -1.39, "tensor": [[-1.52, 0, 0.03], [0, -1.14, 0], [-0.05, 0, -1.5]]}, {"site": "H1", "mean": -0.01, "tensor": [[-0.44, 0, -0.03], [0, 0.19, 0], [-0.08, 0, 0.23]]}, {"site": "H2", "mean": -0.06, "tensor": [[0.08, 0, -0.27], [0, 0.19, 0], [-0.27, 0, -0.45]]}, {"site": "H3", "mean": 0.02, "tensor": [[0.05, 0, 0.3], [0, 0.2, 0], [0.28, 0, -0.19]]}, {"site": "H4", "mean": -0.15, "tensor": [[-0.3, -0.41, 0.04], [-0.42, -0.29, 0.04], [0.04, 0.05, 0.13]]}, {"site": "H5", "mean": -0.14, "tensor": [[0.01, -0.25, 0.2], [-0.25, -0.32, 0.33], [0.2, 0.31, -0.11]]}, {"site": "H6", "mean": -0.13, "tensor": [[0.07, -0.16, -0.17], [-0.16, -0.25, -0.38], [-0.16, -0.37, -0.21]]}], "infrared_active_frequencies_cm-1": [62, 81, 86, 103, 106, 111, 113, 126, 131, 141, 155, 171, 256, 265, 303, 351, 377, 383, 503, 513, 768, 778, 784, 803, 803, 833, 849, 882, 960, 971, 976, 1026, 1029, 1033, 1035, 1050, 1052, 1059, 1066, 1877, 1898, 1903, 1910, 1936, 1947, 1962, 1979, 1984, 2022, 2027, 2055, 2071, 2091, 2095], "permittivity_that_each_adds": [0.03, 0.02, 0.01, 0.31, 0.6, 0.74, 0.49, 0.57, 0.48, 0.23, 0.16, 0.02, 0.01, 0.0, 0.0, 0.0, 0.0, 0.02, 0.02, 0.0, 0.08, 0.05, 0.06, 0.01, 0.0, 0.0, 0.0, 0.0, 0.0, 0.0, 0.0, 0.0, 0.0, 0.0, 0.0, 0.0, 0.0, 0.0, 0.0, 0.04, 0.03, 0.01, 0.02, 0.0, 0.0, 0.0, 0.0, 0.0, 0.0, 0.0, 0.0, 0.0, 0.0, 0.0], "other_optical_frequencies_cm-1": [48, 57, 57, 58, 63, 77, 93, 99, 100, 104, 105, 105, 105, 120, 127, 131, 132, 139, 142, 142, 166, 254, 266, 304, 305, 311, 350, 350, 352, 376, 377, 499, 509, 765, 766, 774, 785, 790, 801, 814, 829, 833, 835, 849, 850, 851, 883, 883, 883, 959, 960, 962, 974, 977, 1029, 1030, 1035, 1036, 1051, 1052, 1060, 1060, 1060, 1067, 1068, 1070, 1880, 1884, 1895, 1906, 1923, 1923, 1946, 1951, 1957, 1958, 1961, 1962, 1963, 1973, 1974, 2019, 2031, 2056, 2071, 2092, 2095], "highest_polar_longitudinal_frequency_cm-1": 2095}, "structure": {"cell": {"a": 9.122, "b": 5.386, "c": 10.078}, "sites": [["K", "4c", 0.0313, 0.25, 0.1734], ["Na", "4c", 0.1337, 0.25, 0.5748], ["Re", "4c", 0.2698, 0.25, 0.8826], ["H", "4c", 0.088, 0.25, 0.8667], ["H", "4c", 0.3383, 0.25, 0.0372], ["H", "4c", 0.3752, 0.25, 0.7484], ["H", "8d", 0.0973, 0.5299, 0.394], ["H", "8d", 0.1909, 0.0212, 0.9737], ["H", "8d", 0.2172, 0.0283, 0.7732]], "relaxed_in": "r²SCAN", "starting_structure": "a calculated one from the Materials Project"}, "ground_state": {"method": "r²SCAN", "program": "dft", "energy_above_hull_meV_per_atom": 0, "magnetic_order": "none"}, "notes_on_the_results": {"notes": ["Of the 4.02 that the ions add to the mean permittivity, 0.74 comes from the vibration at 111 cm⁻¹ (kinetic energy 84% K and 16% Re), 0.60 from that at 106 cm⁻¹ (73% K and 17% Re) and 0.57 from that at 126 cm⁻¹ (84% Na and 11% Re). The lowest vibration that adds 0.1 or more is at 103 cm⁻¹ (69% K, 19% Na and 11% Re), and adds 0.31. The polar vibrations' mean frequency, weighted by what each adds and taken over inverse squares, is 122 cm⁻¹.", "The lowest optical vibration's kinetic energy is 80% Re and 10% K, and the highest one's 100% H.", "The structure's symmetry forbids piezoelectricity."]}, "run_times": {"this_property": ["r²SCAN DFPT Γ-point phonons, permittivity and Born charges with their ground state (48 atoms, 24 k-points, further k-points of its own for the field's response): 81 s on 16 vCPUs (AMD EPYC)."]}}